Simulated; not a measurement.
{"reaction": "BEtCl2 → BEtCl + Cl", "what": "Loss of Cl from dichloro(ethyl)borane as a radical, in the gas", "ligands": {"Et": "ethyl"}, "about": "Each species is calculated as one uncharged molecule in vacuum, in its lowest form found, whatever its form in a real solid, liquid or vapour. Molecules are chosen to fill series, and some have never been made.", "series": ["Loss of Cl from MEtCl2 as a radical, in the gas", "Loss of X from BEtX2 as a radical, in the gas", "Loss of Cl from BCl2Z as a radical, in the gas"], "method": {"program": "The DFT code, in Gaussian basis sets, with all electrons and scalar relativity (X2C).", "structures": "Shapes, conformers and spins were searched with the learned potential OrbMol-v2. The lowest few of each spin were then relaxed in PBE0-D3(BJ), which also gave the harmonic vibrations. That used x2c-TZVPPall on C and H, and the energies' basis on other atoms.", "energies": "Single points on those structures, each with a search for lower electronic states, in x2c-TZVPPall (quadruple zeta from K on) with added diffuse functions, and with no counterpoise correction. Open shells are unrestricted, and so is a singlet where that lowers it. Each species has the spin that is lowest in ωB97M-V, which is the main method. ωB97M(2) is a double hybrid.", "CCSD(T)": "On restricted Hartree–Fock orbitals, in x2c-TZVPPall, plus MP2's change on going to x2c-QZVPPall with added diffuse functions. Hf to Hg instead have cc-pwCVTZ-PP and cc-pwCVQZ-PP, with core potentials. The valence is correlated, with any shells just under it, and the rest is frozen. It isn't extrapolated to a complete basis.", "thermal_terms": "An ideal gas at 1 bar, of rigid rotors with PBE0-D3(BJ)'s unscaled harmonic vibrations. The entropy of modes under about 100 cm⁻¹ is damped by Grimme's formula. Only one conformer counts, so entropies and free energies of floppy molecules are rough. All the methods share these terms, and the spin–orbit shift.", "charges_and_bond_orders": "Intrinsic charges and spin populations come from the DFT code's own form of intrinsic atomic orbitals, and bond orders are Wiberg–Mayer indices in similar orbitals.", "spin_orbit_coupling": "Only degenerate radicals' first-order lowering is counted, from their PBE0 orbitals, or for a free atom from the DFT code's built-in PBE atom."}, "check_against_measurements": "This reaction counts as unchecked, as the check had too few cases like it. On 36 measured main-group bond enthalpies (nearly all to H, halogens or alkyls, and none of them to Ga or In), ωB97M-V is off by a mean of 10 kJ/mol (3.1%), and passes the marks that were set beforehand.", "check_of_the_search": "Of 139 random reactions that were searched again, with 2.5 times the effort and other random starts, 0 of 263 species and 2 of 32 saddles came out over 4 kJ/mol lower. The largest fall in a barrier was 41 kJ/mol (13%). The reaction enthalpies moved by a mean of 0.1 kJ/mol (0.04%). That leaves out 1 whose repeat hadn't ended.", "products_less_reactants": {"enthalpy_at_298_K_kJ_per_mol": {"ωB97M-V": 517.5, "PBE0-D3(BJ)": 501.9, "r²SCAN-D4": 495.7, "ωB97M(2)": 511.6, "CCSD(T)": 502.9}, "agreement": "The 5 values agree on its sign. They span 22 kJ/mol, or 4% of ωB97M-V's.", "its_parts_kJ_per_mol": {"ωB97M-V electronic energy": 526.6, "spin–orbit shift": -3.7, "PBE0-D3(BJ) zero-point energy": -9.1, "heating to 298 K": 3.6}, "PBE0-D3(BJ)_entropy_at_298_K_J_per_mol_K": 141, "ωB97M-V_Gibbs_energy_at_1_bar_kJ_per_mol": {"298 K": 475, "500 K": 447, "700 K": 418}, "D3(BJ)_dispersion's_part_of_PBE0's_value_kJ_per_mol": 5.4}, "the_broken_bond_in_PBE0-D3(BJ)": {"ligand": "Cl", "distances_Å": {"B–Cl": 1.754}, "bond_order": 1.21, "relaxed_force_constant_N_per_m": 336, "ligand's_intrinsic_charge_e": -0.08, "ligand's_Bader_charge_e": -0.71, "electronic_energy_to_part_the_unrelaxed_fragments_kJ_per_mol": 512, "their_relaxation_afterwards_kJ_per_mol": {"the rest": -2, "the ligand": 0}}, "ceilings_on_the_rate": {"method": "A rough ceiling, as no path was searched: the equilibrium constant, times the rate at which the two products would rejoin if every collision of hard spheres 5 Å across did so, and at most kT/h. A barrier to rejoining, a change of spin or the need to line up makes the real rate lower, perhaps by powers of ten. It's the forward rate alone, in the high-pressure limit, so a small molecule at a reactor's pressure can be far slower, and a surface far faster. The rates aren't checked against measurements, and an error of 10 kJ/mol changes one 8-fold at 300 °C. The methods share their entropies, whose error can be tenfold too, and isn't in the spread.", "200 °C": {"log10_of_the_rate_per_s": {"ωB97M-V": -39.8, "PBE0-D3(BJ)": -38.1, "r²SCAN-D4": -37.4, "ωB97M(2)": -39.2, "CCSD(T)": -38.2}, "spread_across_methods_in_powers_of_ten": 2.4, "in_ωB97M-V": {"set_by": "the products' parting", "ΔH_kJ_per_mol": 518, "log10_of_the_prefactor_of_exp(−ΔH/RT)_per_s": 17.4}}, "300 °C": {"log10_of_the_rate_per_s": {"ωB97M-V": -29.9, "PBE0-D3(BJ)": -28.5, "r²SCAN-D4": -27.9, "ωB97M(2)": -29.3, "CCSD(T)": -28.6}, "spread_across_methods_in_powers_of_ten": 2.0, "in_ωB97M-V": {"set_by": "the products' parting", "ΔH_kJ_per_mol": 518, "log10_of_the_prefactor_of_exp(−ΔH/RT)_per_s": 17.4}}, "400 °C": {"log10_of_the_rate_per_s": {"ωB97M-V": -22.9, "PBE0-D3(BJ)": -21.7, "r²SCAN-D4": -21.2, "ωB97M(2)": -22.4, "CCSD(T)": -21.8}, "spread_across_methods_in_powers_of_ten": 1.7, "in_ωB97M-V": {"set_by": "the products' parting", "ΔH_kJ_per_mol": 518, "log10_of_the_prefactor_of_exp(−ΔH/RT)_per_s": 17.3}}}, "species": [{"species": "BEtCl2", "name": "dichloro(ethyl)borane", "formula": "C2H5BCl2", "spin": "singlet", "starts_relaxed": {"by the learned potential": 24, "by DFT, until clearly higher": 2}, "in_PBE0-D3(BJ)": {"bonds_to_the_centre": [{"ligand": "Et", "count": 1, "distances_Å": {"B–C": 1.556}, "bond_order": 1.02, "relaxed_force_constant_N_per_m": 384, "ligand's_intrinsic_charge_e": -0.09}, {"ligand": "Cl", "count": 2, "distances_Å": {"B–Cl": 1.749}, "bond_order": 1.22, "relaxed_force_constant_N_per_m": 341, "ligand's_intrinsic_charge_e": -0.07}], "angles_degrees": {"C–B–Cl": [120, 123], "Cl–B–Cl": [118]}, "centre's_charge_e": {"intrinsic": 0.24, "Bader": 2.02}, "dipole_moment_D": 1.52, "highest_filled_level_eV": -8.89, "orbital_gap_eV": 7.64, "zero_point_energy_kJ_per_mol": 188.7, "entropy_at_298_K_J_per_mol_K": 339, "strongest_harmonic_infrared_bands_[cm⁻¹,km/mol]": [[917, 244], [972, 70], [1072, 107], [1105, 62], [1336, 45]], "atoms_Å": "B 0.000 0.000 0.000; C -1.359 -0.590 2.177; C -0.598 -1.075 0.953; H -1.732 -1.428 2.767; H -0.724 0.018 2.823; H -2.214 0.026 1.894; H -1.230 -1.723 0.331; H 0.233 -1.731 1.243; Cl -0.181 1.716 0.285; Cl 0.895 -0.495 -1.424"}}, {"species": "BEtCl", "name": "chloro(ethyl)boron", "formula": "C2H5BCl", "spin": "doublet", "⟨S²⟩_in_ωB97M-V": 0.752, "starts_relaxed": {"by the learned potential": 24, "by DFT, until clearly higher": 2}, "in_PBE0-D3(BJ)": {"bonds_to_the_centre": [{"ligand": "Et", "count": 1, "distances_Å": {"B–C": 1.548}, "bond_order": 1.07, "relaxed_force_constant_N_per_m": 375, "ligand's_intrinsic_charge_e": -0.09}, {"ligand": "Cl", "count": 1, "distances_Å": {"B–Cl": 1.728}, "bond_order": 1.37, "relaxed_force_constant_N_per_m": 356, "ligand's_intrinsic_charge_e": -0.03}], "angles_degrees": {"C–B–Cl": [127]}, "centre's_charge_e": {"intrinsic": 0.12, "Bader": 1.36}, "centre's_intrinsic_spin_population": 0.9, "dipole_moment_D": 1.48, "highest_filled_level_eV": -5.64, "orbital_gap_eV": 4.27, "zero_point_energy_kJ_per_mol": 179.7, "entropy_at_298_K_J_per_mol_K": 316, "strongest_harmonic_infrared_bands_[cm⁻¹,km/mol]": [[948, 42], [1042, 40], [1093, 94], [1309, 33], [3128, 40]], "atoms_Å": "B 0.000 0.000 0.000; C -0.312 0.107 -2.610; C -0.754 0.572 -1.225; H -0.911 0.573 -3.394; H 0.734 0.357 -2.793; H -0.408 -0.975 -2.711; H -1.819 0.359 -1.058; H -0.699 1.665 -1.138; Cl 1.309 -1.128 -0.021"}}, {"species": "Cl", "name": "chlorine atom", "formula": "Cl", "smiles": "[Cl]", "spin": "doublet", "⟨S²⟩_in_ωB97M-V": 0.752}], "run_times": ["search over shapes, conformers and spins, with the learned potential OrbMol-v2, 2 runs (9 to 10 atoms): 29 to 41 s each on 4 vCPUs (AMD EPYC).", "PBE0-D3(BJ) relaxations and vibrations, in the DFT code, 3 runs (1 to 10 atoms): 5 to 135 s each on 4 vCPUs (AMD EPYC, Intel Xeon).", "single points in four functionals, with PBE0's charges and bond orders, in the DFT code, 3 runs (1 to 10 atoms): 7 to 98 s each on 4 vCPUs (AMD EPYC, Intel Xeon).", "CCSD(T) in a triple-zeta basis, and MP2 in a quadruple-zeta one, in the DFT code, 2 runs (9 to 10 atoms): 47 to 95 s each on 8 vCPUs (AMD EPYC).", "CCSD(T) in a triple-zeta basis, and MP2 in a quadruple-zeta one, in the DFT code (1 atoms): 4 s on 4 vCPUs (AMD EPYC).", "PBE0-D3(BJ) single points of the two unrelaxed fragments, in the DFT code (9 atoms): 9 s on 4 vCPUs (AMD EPYC)."]}